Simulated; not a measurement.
{"formula": "Ca", "space_group": "Fm-3m", "property": "the elastic constants, and the bulk, shear and Young's moduli", "method": {"name": "small strains, starting from the crystal as relaxed in rev-vdW-DF2", "program": "VASP 6.6.1", "run_in": "rev-vdW-DF2", "as_run": ["VASP strained the relaxed crystal, in rev-vdW-DF2."], "in_general": "The cell is strained slightly along each independent direction, its atoms are relaxed, and the elastic constants are read from the stresses, in the ground state's own method and magnetic order. The moduli are Hill's means for a dense polycrystal at 0 K. They say how a perfect crystal gives at first, and nothing of when it yields or breaks. Our DFT code, VASP or ABINIT gives the forces and stresses, and our own scripts fit the constants to them. Outside our DFT code they also relax the atoms, and they correct VASP's stress for its cutoff."}, "notes": ["VASP strained the relaxed crystal, in rev-vdW-DF2."], "structure": {"cell": {"a": 5.456}, "sites": [["Ca", "4a", 0, 0, 0]], "relaxed_in": "rev-vdW-DF2", "starting_structure": "a measured one from the Crystallography Open Database"}, "values": {"bulk_modulus_in_GPa": 17, "shear_modulus_in_GPa": 7, "Young's_modulus_in_GPa": 19}, "notes_on_the_results": {"notes": ["Elastic constants in GPa (atoms relaxed under strains of about 2%): C₁₁ = 22.3, C₁₂ = 14.7, C₄₄ = 11.5.", "A polycrystal, by Hill's mean: bulk modulus 17.2 GPa, shear modulus 7.4 GPa, Young's modulus 19.4 GPa, Poisson's ratio 0.31."]}, "run_times": {"this_calculation": ["The learned potential PET-OMat, finite-difference Hessian to precondition DFT's relaxation, 2 runs (1 atom): 1 s each on 4 vCPUs (AMD EPYC).", "VASP, rev-vdW-DF2 relaxation in a fixed cell for the elastic constants, 2 runs (1 atom, 21×21×21 k-mesh, 1 step): 65 to 68 s each on 16 vCPUs (AMD EPYC).", "Together these used 36 vCPU-minutes."]}}